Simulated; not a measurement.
{"formula": "Cs2VCl5F", "space_group": "I4mm", "property": "electric field gradients and quadrupole couplings", "method": {"name": "r²SCAN+U+rVV10 (U = 1 eV on V)", "program": "dft", "known_error": "In our tests on 74 crystals, none a known magnet or with a U, 83 quadrupole couplings lay typically 10% from the measured ones, but small ones can be far off, and in four salts with nearly degenerate d orbitals Fe's Mössbauer splittings were mostly 1.6 to 3 times too large."}, "notes": ["The gradients are for atoms at rest. Vzz is the tensor's principal value of largest size. A coupling is the size of eQVzz/h, for the isotope's tabulated quadrupole moment Q (Stone, IAEA, INDC(NDS)-0833, 2021). A site's number counts its element's sites in the structure's order.", "The gradients are those of the magnetic state, whose order, uneven filling of the orbitals or slight distortion can give a site a gradient or an asymmetry that the structure's symmetry forbids. Where it makes a site's atoms differ, the largest is given. An NQR line leaves out the hyperfine field of that order, which would split it.", "The remaining notes are on the crystal's structure and ground state.", "In our tests on five chlorides and bromides, the gap in r²SCAN with a U was up to 1.5 eV too narrow. We have tested no fluoride, whose gap may be several eV too narrow.", "r²SCAN+U+rVV10 can choose the wrong magnetic order, or give one to a crystal that really has none.", "A U can give moments to a compound with one d electron that really has none, as it does the metal SrVO₃, and VO₂, whose ions really pair."], "caution": "The crystal's structure or ground state is in some doubt; see the notes after the results.", "structure": {"cell": {"a": 7.192, "c": 9.827}, "sites": [["Cs", "4b", 0, 0.5, 0], ["V", "2a", 0, 0, 0.2512], ["Cl", "2a", 0, 0, 0.017], ["Cl", "8c", 0.2308, 0.2308, 0.2504], ["F", "2a", 0, 0, 0.4315]], "relaxed_in": "r²SCAN+U+rVV10 (U = 1 eV on V)", "starting_structure": "a calculated one from the Alexandria database"}, "values": {"sites": {"Cs": {"Vzz_1e21_V_per_m2": 4.09, "asymmetry": 0.61, "isotope": "133Cs", "quadrupole_coupling_size_MHz": 0.34, "highest_NQR_line_MHz": 0.07}, "V": {"Vzz_1e21_V_per_m2": 5.03, "asymmetry": 0.0, "isotope": "51V", "quadrupole_coupling_size_MHz": 6.32, "highest_NQR_line_MHz": 1.35}, "Cl1": {"Vzz_1e21_V_per_m2": 8.86, "asymmetry": 0.0, "Vzz_axis": "along c (towards a neighbouring V)", "isotope": "35Cl", "quadrupole_coupling_size_MHz": 17.5, "highest_NQR_line_MHz": 8.75}, "Cl2": {"Vzz_1e21_V_per_m2": 11.4, "asymmetry": 0.32, "Vzz_axis": "at right angles to c (towards a neighbouring V)", "isotope": "35Cl", "quadrupole_coupling_size_MHz": 22.5, "highest_NQR_line_MHz": 11.5}, "F": {"Vzz_1e21_V_per_m2": 5.27, "asymmetry": 0.0}}}, "ground_state": {"method": "r²SCAN+U+rVV10", "program": "dft", "energy_above_hull_meV_per_atom": 2, "magnetic_order": "antiferromagnetic"}, "notes_on_the_results": {"notes": ["By Löwdin's projections, Cl1's p orbital along the axis of Vzz holds 1.71 electrons, and the two across it 1.82 each on average; Cl2's p orbital along the axis of Vzz holds 1.69 electrons, and the two across it 1.85 each on average. These counts move charge from anions to cations, so they compare only between sites with like neighbours, and to about 0.03 electron. In our tests an imbalance of under 0.2 electron followed the gradient poorly.", "The remaining notes are on the crystal's structure and ground state.", "The spins lie 7.1 Å or more apart and hardly couple, so they would be paramagnetic at all but the lowest temperatures.", "The electrons with a U may settle in several states, and this is the lowest that a search found in this cell."]}, "run_times": {"this_property": ["r²SCAN+U+rVV10 single point with electric field gradients (18 atoms, 72 k-points, spin-polarised): 55 s on 16 vCPUs (AMD EPYC).", "r²SCAN+U+rVV10 single point (18 atoms, 72 k-points, spin-polarised): 48 s on 16 vCPUs (Intel Xeon).", "Together these used 27 vCPU-minutes."]}}